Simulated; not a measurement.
{"formula": "PbZrF6", "space_group": "Fm-3m", "property": "orbital make-up of the electronic states", "method": {"name": "r²SCAN, with Löwdin's projections of the states", "program": "our DFT code", "known_error": "In our tests on 61 crystals, our DFT code and VASP agreed within 0.05 eV on a centre and 1 point on a share nine times in ten, but another choice of orbitals often changes a share by 10 to 60% of itself, and typically moves a centre by 0.1 eV, or by 0.3 for an early metal's d and 0.7 for a metal's p."}, "notes": ["Our DFT code projects the states on free atoms' orbitals, made orthogonal by Löwdin's method, and our own script averages over energy, so counts and shares are approximate.", "A shell's centre is the mean energy of the middle 80% of its filled states, over all its element's atoms, and its marks are the means around their 10% and 90% points. Its count includes its share of the bonds, so a formally empty shell has one too.", "What a shell has below the lowest energy that is counted, as in the 2s bands of N, O and F, is left out, so its count can be short.", "Energies are from the valence-band top, and states are counted down to −12 eV, or −17 for Pb 6s. A shell may have gaps between its marks, so its centre is a mean and needn't be a level. Weight in a distant band can pull a mark far out, and the centre too.", "The shares of the highest filled and the lowest empty state are means over any states that are degenerate with them. Those within 0.3 eV can differ, since a flatter band nearby can outweigh that state.", "The rest of the states lies in shells that aren't named, such as most elements' outer s, or in no orbital, as between the atoms. Most metals' empty p shells aren't projected on, so their neighbours' counts and shares take in part of that weight.", "These states are calculated without spin–orbit coupling, which would split Pb 6p.", "The remaining notes are on the crystal's structure and ground state.", "The gap of a halide in r²SCAN is typically 25 to 35% too narrow, by our tests.", "With spin–orbit coupling a gap in r²SCAN is usually too narrow, so it needn't be nearer the real one than the gap without."], "caution": "The crystal's structure or ground state is in some doubt; see the notes after the results.", "values": {"filled_shells": {"Pb 6s": {"electrons_per_atom": 1.9, "centre_eV": -3.8, "lower_mark_eV": -6.2, "upper_mark_eV": -0.3}, "Pb 6p": {"electrons_per_atom": 0.5, "centre_eV": -3.48, "lower_mark_eV": -4.3, "upper_mark_eV": -2.3}, "Zr 4d": {"electrons_per_atom": 1.5, "centre_eV": -3.41, "lower_mark_eV": -4.3, "upper_mark_eV": -2.7}, "F 2p": {"electrons_per_atom": 5.6, "centre_eV": -2.48, "lower_mark_eV": -3.9, "upper_mark_eV": -1.6}}, "shares_within_0.3_eV_of_the_valence_band_top_percent": {"F 2p": 57, "Pb 6s": 38, "Zr 4d": 1, "the rest": 4}, "shares_within_0.3_eV_of_the_conduction_band_bottom_percent": {"Zr 4d": 61, "Pb 6p": 23, "F 2p": 9, "the rest": 7}, "shares_of_the_highest_filled_state_percent": {"F 2p": 60, "Pb 6s": 38, "the rest": 3}, "shares_of_the_lowest_empty_state_percent": {"Zr 4d": 44, "Pb 6p": 40, "F 2p": 4, "the rest": 11}}, "structure": {"cell": {"a": 8.946}, "sites": [["Pb", "4a", 0, 0, 0], ["Zr", "4b", 0.5, 0.5, 0.5], ["F", "24e", 0.2746, 0, 0]], "relaxed_in": "r²SCAN", "starting_structure": "a calculated one from the Open Quantum Materials Database"}, "ground_state": {"method": "r²SCAN", "program": "our DFT code", "energy_above_hull_meV_per_atom": 67, "magnetic_order": "none"}, "notes_on_the_results": {"notes": ["The remaining notes are on the crystal's structure and ground state.", "The crystal lies 67 meV per atom above another structure of this formula, one from the Materials Project in space group Cmme."]}, "run_times": {"this_property": ["Our DFT code, r²SCAN single point with density of states (8 atoms, 5×5×5 k-mesh, 11×11×11 k-mesh for the density of states): 6 s on 16 vCPUs (Intel Xeon)."]}}